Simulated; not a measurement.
{"formula": "Ca5(BO3)3F", "space_group": "Cm", "property": "the gap and the moments in a hybrid functional", "method": {"name": "a hybrid functional, starting from the crystal as relaxed in r²SCAN", "program": "dft", "settings": {"hybrid": "PBE0"}, "run_in": "PBE0", "as_run": ["The DFT code calculated the crystal as relaxed in r²SCAN, with no atom moved, in PBE0, which has 25% exact exchange at every range, with the rest of exchange and correlation from PBE."], "in_general": "Bands and any moments are made self-consistent in the hybrid from the ground state's magnetic order, with atoms held and without spin–orbit coupling. The less a crystal screens, the more exact exchange it needs. In our tests against 125 nonmagnetic solids' measured gaps, HSE06 was mostly nearer where PBE0 gave under 5 eV, which averaged 0.5 too wide. PBE0 was nearer above. Beyond 6.5 eV both fell short. The DFT code gives the levels and the moments, and our own scripts find the band edges among them."}, "notes": ["The DFT code calculated the crystal as relaxed in r²SCAN, with no atom moved, in PBE0, which has 25% exact exchange at every range, with the rest of exchange and correlation from PBE."], "values": {"band_gap_by_PBE0_in_eV": 6.78}, "structure": {"cell": {"a": 8.122, "b": 16.041, "c": 3.534, "beta": 100.77}, "sites": [["Ca", "2a", 0, 0, 0], ["Ca", "4b", 0.112, 0.3824, 0.2933], ["Ca", "4b", 0.235, 0.1783, 0.6357], ["B", "2a", 0.3542, 0, 0.6758], ["B", "4b", 0.4194, 0.304, 0.0495], ["O", "2a", 0.1822, 0, 0.5869], ["O", "4b", 0.0569, 0.1453, 0.06], ["O", "4b", 0.2639, 0.3272, 0.8476], ["O", "4b", 0.4321, 0.2282, 0.2368], ["O", "4b", 0.4413, 0.0742, 0.7212], ["F", "2a", 0.7952, 0, 0.3928]], "relaxed_in": "r²SCAN", "starting_structure": "a measured one from the Crystallography Open Database"}, "notes_on_the_results": {"notes": ["Band gap (PBE0): 6.78 eV, direct, at Γ. r²SCAN's own gap is 4.91 eV, and direct."]}, "run_times": {"this_calculation": ["PBE0 single point with band energies (18 atoms, 24 k-points, bands at 4 k-points): 20 s on 16 vCPUs (AMD EPYC)."]}}